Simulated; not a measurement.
{"formula": "CeAl2", "space_group": "Fd-3m", "property": "the thermal expansion, the Grüneisen parameter, and the volume and bulk modulus when warm", "method": {"name": "quasi-harmonic phonons, starting from the crystal as relaxed in r²SCAN", "program": "The DFT code; the learned potential PET-OMat", "settings": {"functional": "PBEsol", "axes": false}, "run_in": "PBEsol", "by_quantity": ["bulk modulus: PBEsol, Reuss's bound at 300 K, on the crystal relaxed again in that", "Grüneisen parameter, linear thermal expansion: PBEsol, quasi-harmonic to first order, at 300 K, on the crystal relaxed again in that", "heat capacity: PBEsol, quasi-harmonic to first order, at constant pressure, with the electrons' part, if any, at 300 K, on the crystal relaxed again in that", "mean linear thermal expansion: PBEsol, quasi-harmonic to first order, on the crystal relaxed again in that"], "in_general": "Phonons at a few wavevectors are calculated with the crystal pulled and pushed, after relaxing it in the chosen functional. Grüneisen's relation gives the expansion, at the volume of 0 K. Further anharmonicity and magnetic disorder are left out. For 50 simple crystals at 300 K, PBEsol and r²SCAN were typically 5–10% off measurement, and one time in ten a quarter off (Adachi, 2009; Corruccini and Gniewek, 1961; others). The DFT code gives the forces and stresses. Our own scripts take the compliance and the phonons by finite differences, and sum over the modes. Learned potentials, on structures that they relaxed, usually guide the choice of wavevectors and swelling.", "caveats": ["Learned potentials only chose its wavevectors and screened its stability.", "This first-order formula was chosen here over the full quasi-harmonic one because it matched measured expansions better, and this crystal may have been among those compared."]}, "structure": {"origin_choice": 2, "cell": {"a": 7.99}, "sites": [["Ce", "8a", 0.125, 0.125, 0.125], ["Al", "16d", 0.5, 0.5, 0.5]], "relaxed_in": "r²SCAN", "starting_structure": "a measured one from the Crystallography Open Database"}, "values": {"mean_linear_thermal_expansion_at_300_K_by_PBEsol_in_10⁻⁶/K": 10.6, "mean_linear_thermal_expansion_from_300_to_1000_K_by_PBEsol_in_10⁻⁶/K": 12.0, "mean_Grüneisen_parameter_at_300_K_by_PBEsol": 1.19, "thermal_pressure_coefficient_at_300_K_by_PBEsol_in_MPa/K": 2.37, "Reuss_bulk_modulus_at_300_K_by_PBEsol_in_GPa": "72.6 (and 75.3 at 0 K without vibrations)", "heat_capacity_at_constant_pressure_at_300_K_by_PBEsol_in_J/(K·mol_of_atoms)": 24.7, "volume_at_300_K_with_vibrations_by_PBEsol_in_Å³_per_atom": "20.53 (and 20.31 without them)", "mean_linear_thermal_expansion_at_300_K_in_the_full_quasi-harmonic_approximation_by_PBEsol_in_10⁻⁶/K": 11.1, "share_of_the_positive_part_of_the_expansion_at_300_K_that_modes_with_a_negative_Grüneisen_parameter_cancel_by_PBEsol_in_%": 5}, "notes_on_the_results": {"notes": ["Thermal expansion, quasi-harmonic to first order, in the DFT code with PBEsol, after relaxing the crystal again in that method, to 20.31 Å³ per atom. Its largest moment there is 0.64 μB, where r²SCAN gave 0.95. The phonons are frozen waves at 4 special wavevectors, in supercells of up to 12 atoms, with the crystal pulled and pushed by up to 0.8%. The wavevectors were chosen by the learned potential PET-OMat, which gives 11.3 × 10⁻⁶/K for the mean coefficient, on a structure that the potential relaxed and DFT didn't. In our tests such a set typically missed a denser one's mean coefficient by 1%, and one time in ten by 4%.", "At 300 K the mean linear coefficient is 10.6 × 10⁻⁶/K. The mean coefficient is 5.6 at 100 K, 9.4 at 200 K, 11.3 at 400 K, 11.6 at 500 K, 12.2 at 700 K, 12.8 at 1000 K and 13.3 at 1300 K, and averages 12.0 from 300 to 1000 K. The modes and the stiffness are kept as at 0 K, so a real crystal's coefficient usually rises further when hot.", "At 300 K the coefficient is the mean Grüneisen parameter, 1.19, times the heat capacity, 1.98 J/(K cm³), over three times the bulk modulus, 74.0 GPa by Reuss's bound, all at the volume that zero-point motion gives at 0 K. The first two multiply to the thermal pressure coefficient, by which the pressure rises at fixed volume: 2.37 MPa/K. The full quasi-harmonic approximation, which lets the crystal soften as it swells and here, as a simplification, takes each frequency as a straight line in the strain, gives 11.1 × 10⁻⁶/K, which is no surer.", "The lowest third of the modes, at 85 cm⁻¹ on average and with 96% of their kinetic energy on Ce, have a Grüneisen parameter of 0.60, and add 1.8 × 10⁻⁶/K to the mean coefficient. For the middle third (206 cm⁻¹, 97% on Al) those are 1.42 and 4.0, and for the highest (270 cm⁻¹, 99% on Al) 1.64 and 4.3. In our test, a finer set of wavevectors typically moved such a parameter by under 0.1, but by up to 0.4, and a frequency by up to 6%. The electrons add 0.5 × 10⁻⁶/K to the mean coefficient. Modes with a negative Grüneisen parameter cancel 5% of what the rest adds.", "Zero-point motion changes the static crystal's volume by +0.52%, and warming to 300 K by a further +0.60%, which makes 20.53 Å³ per atom. That takes the bulk modulus from the static crystal's 75.3 GPa to 72.6. The heat capacity at 300 K is 24.4 J/(K·mol of atoms) at constant volume, and 24.7 at constant pressure. Of each, 1.3 is the electrons'.", "The calculated modes' frequencies follow, in cm⁻¹ at the volume of 0 K, with each one's Grüneisen parameter under an even pressure in brackets. At L, which stands for 25.0% of the zone: 70 (−0.56), 70 (−0.51), 2 × 88 (1.31), 95 (1.13), 100 (1.05), 2 × 172 (1.37), 197 (1.16), 223 (1.53), 223 (1.54), 227 (1.54), 227 (1.53), 227 (1.71), 2 × 273 (1.72), 278 (1.56), 352 (1.70). At X, which stands for 25.0% of the zone: 72 (−0.61), 72 (−0.53), 90 (1.45), 90 (1.46), 91 (0.85), 91 (0.89), 178 (1.27), 178 (1.29), 223 (1.41), 224 (1.41), 227 (1.67), 227 (1.66), 232 (1.66), 232 (1.67), 2 × 252 (1.49), 321 (1.67), 321 (1.68). At L, which stands for 25.0% of the zone: 70 (−0.54), 70 (−0.49), 2 × 88 (1.32), 95 (1.10), 100 (1.06), 2 × 172 (1.37), 197 (1.17), 223 (1.52), 223 (1.53), 2 × 227 (1.54), 227 (1.71), 2 × 273 (1.72), 278 (1.56), 352 (1.69). At X, which stands for 25.0% of the zone: 2 × 72 (−0.57), 2 × 90 (1.45), 2 × 91 (0.87), 2 × 178 (1.28), 2 × 224 (1.41), 2 × 227 (1.67), 2 × 232 (1.67), 2 × 252 (1.49), 2 × 321 (1.68).", "In DFT the crystal is stable at the wavevectors that were calculated, near the volume that zero-point motion gives it, and hasn't been tested elsewhere. The electrons are smeared by 0.25 eV, which can hide an instability that comes from states near the Fermi level. The crystal is stable throughout the zone in the learned potential PET-OMat, on a structure that the potential relaxed and DFT didn't. Left out are defects, melting and other changes of phase, and any anharmonicity beyond the modes' shift with strain. The spins keep their order at 0 K, so what its loss does to the volume, which makes Invar and other magnets shrink, is left out too. Ce keeps one valence at every temperature here, though in some real metals that changes, and the volume with it. Where Ce's does, it adds to the expansion."], "on_the_method": {"caveats": ["The wavevectors were chosen by the learned potential PET-OMat, which gives 11.3 × 10⁻⁶/K for the mean coefficient, on a structure that the potential relaxed and DFT didn't. In our tests such a set typically missed a denser one's mean coefficient by 1%, and one time in ten by 4%.", "For the middle third (206 cm⁻¹, 97% on Al) those are 1.42 and 4.0, and for the highest (270 cm⁻¹, 99% on Al) 1.64 and 4.3. In our test, a finer set of wavevectors typically moved such a parameter by under 0.1, but by up to 0.4, and a frequency by up to 6%."]}}, "run_times": {"this_calculation": ["PBEsol single point, 13 runs (spin-polarised): from 27 s to 42 s (both of those: 6 atoms, 9×9×9 k-mesh) on 4 vCPUs (AMD EPYC), summing to 7.9 min.", "PBEsol single point, 45 runs (spin-polarised): from 27 s to 1.8 min (both of those: 12 atoms, 108 k-points) on 16 vCPUs (AMD EPYC), summing to 32 min.", "PBEsol relaxation (24 atoms, 80 k-points, spin-polarised, 5 steps): 91 s on 16 vCPUs (AMD EPYC).", "The learned potential PET-OMat, relaxation, and quasi-harmonic phonons in supercells (6-atom unit cell): 33 s on 4 vCPUs (Intel Xeon).", "Together these used 9.6 vCPU-hours."]}}